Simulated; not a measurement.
{"formula": "Y2FeAu", "space_group": "P4/mmm", "property": "relaxed structure and formation energy", "method": {"name": "r²SCAN", "program": "our DFT code", "known_error": "On magnetic metals in our tests, it missed measured formation enthalpies by 0.08 eV per atom and volumes by 2% on average. Its competing phases and elements may have used any of our builds. Put on one zero, their energies agreed within 0.13 meV per atom in nine of ten, but about one magnetic run in fifty ended in another state."}, "notes": ["A learned potential took the relaxation's first steps, and DFT finished it. No distortion of lower symmetry was looked for, except any that an order of spins or orbitals brings, so the crystal may be unstable against one.", "The values with spin–orbit coupling rest on a further run, with no atom moved and the spins started along c. All the others leave it out. In our tests on six compounds, our DFT code and VASP differed by 0.01 eV per atom on average in the coupling's effect on the formation energy.", "The hull is built from a list of measured and predicted phases of these elements, in the same method. Most of those were relaxed by a learned potential and then loosely by DFT, which in a few left the potential's cell as it was.", "In our tests the cohesive energies of 22 transition metals missed by 0.4 eV per atom on average, and a compound carries its elements' errors in proportion.", "The states at the Fermi level are averaged over about 0.1 eV.", "The formation energy is relative to hcp Y (ferromagnetic in r²SCAN, unlike the real metal; the moments lower that metal by about 40 meV per Y atom), ferromagnetic bcc Fe and fcc Au.", "Our list of phases has no other structure of this formula, so none was compared.", "r²SCAN puts the magnetic metals Cr, Fe and Co too low in energy beside many of their compounds, so one that has been made can seem unstable, most of all where that element is among its competing phases. In our tests, the formation energies of CoSb, Co₂P, Zr₂Co, HfCo₂, FeGe, FeSi and Cr₃Si lay about 0.1 to 0.2 eV per atom above measured ones, but those of Pt's alloys with Cr or Fe (CrPt₃, FePt, FePt₃ and Fe₃Pt) lay about as far below.", "r²SCAN can give a metal moments that are too large, or that the real one lacks, and can choose the wrong order."], "structure": {"cell": {"a": 3.491, "c": 7.244}, "sites": [["Y", "2g", 0, 0, 0.2438], ["Fe", "1c", 0.5, 0.5, 0], ["Au", "1d", 0.5, 0.5, 0.5]], "relaxed_in": "r²SCAN", "before_relaxation": {"source": "a guess, made by putting other elements into a known structure and scaling its cell", "space_group": "P4/mmm", "cell": {"a": 3.405, "c": 7.225}, "sites": [["Y", "2g", 0, 0, 0.2303], ["Fe", "1c", 0.5, 0.5, 0], ["Au", "1d", 0.5, 0.5, 0.5]]}}, "values": {"formation_energy_eV_per_atom": -0.337, "energy_above_hull_meV_per_atom": 195, "cohesive_energy_eV_per_atom": 4.42, "band_gap_eV": 0.0, "states_at_fermi_level_per_eV_per_atom": 0.8, "unenhanced_sommerfeld_coefficient_mJ_per_K2_per_mol_of_atoms": 1.9, "density_g_per_cm3": 8.1, "volume_Å3_per_atom": 22.07, "magnetic_order": "antiferromagnetic", "kind_of_order_is_decided_in_this_method": true, "net_moment_μB_per_formula_unit": 0.0, "formation_energy_with_spin_orbit_eV_per_atom": -0.351, "band_gap_with_spin_orbit_eV": 0.0, "states_at_fermi_level_with_spin_orbit_per_eV_per_atom": 0.8, "dimensions_of_bonding": 3, "is_polar": false, "nearest_neighbours_Å": {"Y–Fe": 3.04, "Y–Au": 3.09}, "neighbours": {"Y": "4 Fe at 3.04 Å, 4 Au at 3.09 Å and 5 Y (4 at 3.49 and 1 at 3.53 Å)", "Fe": "8 Y at 3.04 Å and 4 Fe at 3.49 Å", "Au": "8 Y at 3.09 Å and 4 Au at 3.49 Å"}, "shortest_distances_of_other_pairs_Å": {"Fe–Au": 3.62}, "lowest_mixture_of_other_formulas": [{"formula": "Y2Au", "space_group": "Pnma", "share_of_atoms": 0.75, "formation_energy_eV_per_atom": -0.709, "structure_is_from": "the Materials Project"}, {"formula": "Fe", "share_of_atoms": 0.25}], "energy_above_that_mixture_meV_per_atom": 195}, "run_times": {"relaxation_and_ground_state": ["The learned potential PET-OMat, first guess at the structure, which DFT may not use (4 atoms): 8 s on 4 vCPUs (Intel Xeon).", "Our DFT code, r²SCAN single point, 7 runs: from 6 s (4 atoms, 486 k-points, light settings) to 17 s (8 atoms, 256 k-points, spin-polarised, light settings) on 4 vCPUs (AMD EPYC), summing to 78 s.", "Our DFT code, r²SCAN single point, 2 runs (spin-polarised): 20 s (16 atoms, 128 k-points, light settings) and 28 s (8 atoms, 1,176 k-points) on 16 vCPUs (AMD EPYC).", "Our DFT code, r²SCAN relaxation (4 atoms, 486 k-points, spin-polarised, 7 steps): 21 s on 4 vCPUs (AMD EPYC).", "Our DFT code, r²SCAN relaxation, 2 runs (spin-polarised): 16 s (8 atoms, 256 k-points, 5 steps) and 18 s (4 atoms, 2,352 k-points, 4 steps) on 16 vCPUs (AMD EPYC).", "Our DFT code, r²SCAN single point, 2 runs (8 atoms, 256 k-points, spin-polarised, light settings): 36 to 37 s each on 4 vCPUs (AMD EPYC).", "Our DFT code, r²SCAN single point (16 atoms, 128 k-points, spin-polarised, light settings): 29 s on 16 vCPUs (AMD EPYC).", "Our DFT code, r²SCAN relaxation (8 atoms, 224 k-points, spin-polarised, 7 steps): 62 s on 16 vCPUs (AMD EPYC).", "Our DFT code, r²SCAN single point with band energies (8 atoms, 1,176 k-points, bands at 141 k-points, spin-polarised): 34 s on 16 vCPUs (AMD EPYC).", "Our DFT code, r²SCAN single point with density of states (8 atoms, 98 k-points, 784-point k-mesh for the density of states, spin-polarised): 12 s on 16 vCPUs (AMD EPYC).", "Our DFT code, r²SCAN+SOC single point with density of states (8 atoms, 98 k-points, 784-point k-mesh for the density of states): 37 s on 16 vCPUs (AMD EPYC).", "Together these used 80 vCPU-minutes."]}}